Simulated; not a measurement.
{"property": "core-level binding energies and their shifts (XPS)", "surface": "bare Pt(111)", "species": "SiMe3(NHSiMe3) (hexamethyldisilazane), after a reaction on the surface. It is split into C5H16NSi2 (bonded to the surface's Pt) and CH3 (bonded to the surface's Pt). Within the adsorbate 1 Si–C bond opened.", "structure_from": "r²SCAN+rVV10 in our DFT code relaxed it, after a search with a learned potential. That search was for the whole adsorbate and met this product on the way, so other products may lie lower, and the barrier to it wasn't calculated. In that functional it lies at -2.51 eV from the clean slab and the free adsorbate.", "series": ["Core levels of the products of the adsorption of trimethylsilyl compounds, Me3SiX, on bare Pt(111), changing the group X", "Core levels of the products of the adsorption of SiMe3(NHSiMe3) on the close-packed faces of bare metals, changing the metal"], "slab": "The slab was cut from the bulk crystal, with 4 atomic layers. The lowest 2 are held at the bulk's places. Here its cell has 64 Pt, 2 Si, 6 C, 19 H and N in all, on 1.07 nm², which makes 0.94 of the added species per nm².", "definition": "A binding energy is the energy that takes one electron out of that atom's core shell, with the other electrons relaxed and the nuclei held, as in the main line of an X-ray photoelectron spectrum (XPS). It counts from the Fermi level. For a shift from a gas, the clean face's work function is added. A shift is this line less the other, so that a positive one is a higher binding energy. Its initial-state part is the change in the depth of the shell's Kohn–Sham level without a hole, and its final-state part is the rest, which is negative where the hole is better screened. Satellites, multiplets and vibrations are left out.", "method": "Plane-wave PAW DFT in VASP 6.6.1, in r²SCAN, RPBE and PBEsol, all on that one structure, with a cutoff of 450 eV, real-space projectors, Gaussian smearing of 0.15 eV, a Γ-centred 3×3 mesh, and the Coulomb kernel cut off across the vacuum. The PAW files are Pt, Si_GW, C, H and N_GW. Each energy is the difference of two self-consistent total energies, with and without the hole (ΔSCF). The hole is spherical and has no spin, and the rest of the core is frozen. The runs have no spin. The electron goes to the Fermi level. Our own classical correction, for a charge and its mirror image with the calculated dipole, takes out the repulsion of the hole's periodic images. Charges are Bader's, from critic2, and count the hole's own. They're only a rough guide to a shift, since a hole makes its atom's basin swell, and the border between two atoms of one element moves easily. So a species' gain of Bader electrons overstates what the hole draws from the slab, most of all where its atom is bonded to the surface. A bond here is a distance within about 0.4 Å of the sum of two covalent radii. For H that is 0.3 Å, so a line's fragment may be named without an H that bridges to the surface.", "scale": "The calculation gives only differences, so each functional is made to match one measured line of each element, which no shift depends on: Si 2p3/2 at 107.1 eV in SiH4 gas (our estimate from the 107.3 eV that Ozaki et al., 2016 give for Si 2p, which we take for the doublet's centre); N 1s at 405.52 eV in NH3 gas (as given by Jana and Herbert, 2023); C 1s at 290.84 eV in CH4 gas (as given by Wang and Chong, 2025); Pt 4f7/2 at 71.07 eV from the Fermi level in platinum (as given by NIST Technical Note 1289).", "known_errors": "Our lab check was on faces of metals, clean and with atoms or small molecules. r²SCAN missed 19 measured shifts of the substrate's own top atoms by 0.07 eV on average, or 20% of their mean size (RPBE by 0.06 eV and PBEsol by 0.06 eV), and by 0.1 at most, and had the right sign in 15 of the 15 of 0.2 eV or more. It missed 34 binding energies by 0.20 eV on average, or 0.05% (RPBE by 0.26 eV and PBEsol by 0.27 eV), and by 0.7 at most. In a change of those from one species or surface to another it missed by 0.29 eV, or 23% of the changes' mean size. That met our own marks. It had no case like this one, with such a species on this sort of substrate, so these values' errors may be larger. On the molecules by which we chose the PAW files, r²SCAN's shifts differed on average from those of all-electron PySCF, whose whole core relaxes, by 0.18 eV for Si (7%; 6 molecules; 0.11 eV in the final-state part alone), 0.04 eV for N (1%; 8 molecules; 0.02 eV in the final-state part alone), 0.05 eV for C (1%; 10 molecules; 0.03 eV in the final-state part alone) and 0.03 eV for Pt (2%; 3 molecules; 0.05 eV in the final-state part alone). In tests on Al, Cu or Ru, a line moved by 0.02 eV on average and 0.07 at most with the holes twice as far apart, at the same coverage (6 holes, in PBEsol); by 0.01 eV on average and 0.02 at most with a finer k-mesh (6 holes, in PBEsol); by 0.04 eV on average and 0.14 at most with a cutoff of 600 eV and exact projectors (6 holes, in r²SCAN). At the top of a tall species the holes' distance moved one by 0.11 eV. No thicker slab of a metal was tested. No shift of a surface species from a free molecule was checked against measurements, and such a one also has the error of the face's vacuum level. The lines are for this coverage, and include the field of the species in the other cells. In three PBEsol tests outside metals, a quarter of the coverage moved a line by 0.14 to 0.37 eV, or 14 to 27% of the species' change to the vacuum level. A line also depends on its structure: bonds 0.02 Å shorter moved one molecule's Hf 4f by 0.22 eV.", "substrate": {"about": "Its own lines are of a hole in a supercell of 64 atoms of the bulk crystal, at the slab's calculated lattice. The scales' crystals have lattices of their own, so even a pure metal's line can differ a little from the one that sets its scale.", "binding_energy_eV": {"Pt 4f7/2": {"r²SCAN": 71.06, "RPBE": 71.06, "PBEsol": 71.06}}, "clean_face's_work_function_eV": {"r²SCAN": 5.79, "RPBE": 5.53, "PBEsol": 5.84}, "work_function_with_the_species_in_r²SCAN_eV": 4.29}, "lines": [{"line": "Si 2p3/2", "atom": "Si1", "which_is": "Si in C5H16NSi2, bonded to N and 2 C, and to Pt of the surface", "atoms_like_it_with_itself": 1, "bond_lengths_ang": {"N": [1.83], "C": [1.88, 1.88], "surface Pt": [2.3]}, "height_over_the_clean_face's_outermost_heavy_atom_ang": 2.3, "binding_energy_eV": {"r²SCAN": 100.04, "RPBE": 100.07, "PBEsol": 100.07}, "shifts": [{"from": "free SiMe3(NHSiMe3)'s Si bonded to N and 3 C", "eV": {"r²SCAN": -0.07, "RPBE": -0.2, "PBEsol": 0.02}, "initial-state_part_in_r²SCAN_eV": 2.43, "final-state_part_in_r²SCAN_eV": -2.5}], "in_r²SCAN": {"bader_charge_without_and_with_the_hole_e": [2.65, 1.67], "species'_gain_of_bader_electrons_with_the_hole": 1.18, "correction_for_the_hole's_images_already_included_eV": -0.02}}, {"line": "N 1s", "atom": "N2", "which_is": "N in C5H16NSi2, bonded to H and 2 Si, and to Pt of the surface", "atoms_like_it_with_itself": 1, "bond_lengths_ang": {"H": [1.02], "Si": [1.81, 1.83], "surface Pt": [2.18]}, "height_over_the_clean_face's_outermost_heavy_atom_ang": 2.3, "binding_energy_eV": {"r²SCAN": 397.84, "RPBE": 397.89, "PBEsol": 397.96}, "shifts": [{"from": "free SiMe3(NHSiMe3)'s N bonded to H and 2 Si", "eV": {"r²SCAN": 0.52, "RPBE": 0.4, "PBEsol": 0.61}, "initial-state_part_in_r²SCAN_eV": 3.34, "final-state_part_in_r²SCAN_eV": -2.82}], "in_r²SCAN": {"bader_charge_without_and_with_the_hole_e": [-1.74, -1.52], "species'_gain_of_bader_electrons_with_the_hole": 0.64, "correction_for_the_hole's_images_already_included_eV": -0.03}}, {"line": "C 1s", "atom": "C3", "which_is": "C in CH3, bonded to 3 H, and to Pt of the surface", "atoms_like_it_with_itself": 1, "bond_lengths_ang": {"H": [1.09, 1.09, 1.09], "surface Pt": [2.07]}, "height_over_the_clean_face's_outermost_heavy_atom_ang": 2.2, "binding_energy_eV": {"r²SCAN": 283.23, "RPBE": 283.3, "PBEsol": 283.31}, "shifts": [{"from": "free SiMe3(NHSiMe3)'s C bonded to 3 H and Si", "eV": {"r²SCAN": -0.57, "RPBE": -0.72, "PBEsol": -0.49}, "initial-state_part_in_r²SCAN_eV": 2.4, "final-state_part_in_r²SCAN_eV": -2.97}], "in_r²SCAN": {"bader_charge_without_and_with_the_hole_e": [-0.16, -1.06], "species'_gain_of_bader_electrons_with_the_hole": 0.78, "correction_for_the_hole's_images_already_included_eV": -0.01}}, {"line": "Si 2p3/2", "atom": "Si4", "which_is": "Si in C5H16NSi2, bonded to N and 3 C", "atoms_like_it_with_itself": 1, "bond_lengths_ang": {"N": [1.81], "C": [1.85, 1.86, 1.87]}, "height_over_the_clean_face's_outermost_heavy_atom_ang": 3.5, "binding_energy_eV": {"r²SCAN": 100.46, "RPBE": 100.48, "PBEsol": 100.41}, "shifts": [{"from": "free SiMe3(NHSiMe3)'s Si bonded to N and 3 C", "eV": {"r²SCAN": 0.35, "RPBE": 0.21, "PBEsol": 0.36}, "initial-state_part_in_r²SCAN_eV": 2.06, "final-state_part_in_r²SCAN_eV": -1.71}], "in_r²SCAN": {"bader_charge_without_and_with_the_hole_e": [2.85, 2.11], "species'_gain_of_bader_electrons_with_the_hole": 0.52, "correction_for_the_hole's_images_already_included_eV": -0.11}}, {"line": "C 1s", "atom": "C5", "which_is": "C in C5H16NSi2, bonded to 3 H and Si", "atoms_like_it_with_itself": 5, "bond_lengths_ang": {"H": [1.09, 1.09, 1.09], "Si": [1.88]}, "height_over_the_clean_face's_outermost_heavy_atom_ang": 3.5, "binding_energy_eV": {"r²SCAN": 283.56, "RPBE": 283.64, "PBEsol": 283.6}, "shifts": [{"from": "free SiMe3(NHSiMe3)'s C bonded to 3 H and Si", "eV": {"r²SCAN": -0.24, "RPBE": -0.38, "PBEsol": -0.2}, "initial-state_part_in_r²SCAN_eV": 1.71, "final-state_part_in_r²SCAN_eV": -1.95}], "in_r²SCAN": {"bader_charge_without_and_with_the_hole_e": [-0.76, -1.37], "species'_gain_of_bader_electrons_with_the_hole": 0.56, "range_of_the_like_atoms'_initial-state_shifts_from_this_one_eV": [-0.1, 0.15], "correction_for_the_hole's_images_already_included_eV": -0.09}}, {"line": "Pt 4f7/2", "atom": "Pt6", "which_is": "surface Pt bonded to 9 Pt, and to C of the species", "atoms_like_it_with_itself": 1, "bond_lengths_ang": {"Pt": "2.73 to 2.92", "species C": [2.07]}, "height_over_the_clean_face's_outermost_heavy_atom_ang": 0.2, "binding_energy_eV": {"r²SCAN": 71.51, "RPBE": 71.42, "PBEsol": 71.39}, "shifts": [{"from": "the substrate's own line", "eV": {"r²SCAN": 0.45, "RPBE": 0.36, "PBEsol": 0.32}, "initial-state_part_in_r²SCAN_eV": -0.01, "final-state_part_in_r²SCAN_eV": 0.46}], "in_r²SCAN": {"bader_charge_without_and_with_the_hole_e": [0.05, 0.08], "correction_for_the_hole's_images_already_included_eV": 0.0}}, {"line": "Pt 4f7/2", "atom": "Pt7", "which_is": "surface Pt bonded to 9 Pt, and to Si of the species", "atoms_like_it_with_itself": 1, "bond_lengths_ang": {"Pt": "2.76 to 2.90", "species Si": [2.3]}, "height_over_the_clean_face's_outermost_heavy_atom_ang": 0.2, "binding_energy_eV": {"r²SCAN": 71.49, "RPBE": 71.41, "PBEsol": 71.37}, "shifts": [{"from": "the substrate's own line", "eV": {"r²SCAN": 0.42, "RPBE": 0.35, "PBEsol": 0.31}, "initial-state_part_in_r²SCAN_eV": -0.07, "final-state_part_in_r²SCAN_eV": 0.49}], "in_r²SCAN": {"bader_charge_without_and_with_the_hole_e": [-0.57, -0.45], "correction_for_the_hole's_images_already_included_eV": 0.0}}, {"line": "Pt 4f7/2", "atom": "Pt8", "which_is": "surface Pt bonded to 9 Pt, and to N of the species", "atoms_like_it_with_itself": 1, "bond_lengths_ang": {"Pt": "2.79 to 2.93", "species N": [2.18]}, "height_over_the_clean_face's_outermost_heavy_atom_ang": 0.2, "binding_energy_eV": {"r²SCAN": 71.25, "RPBE": 71.19, "PBEsol": 71.19}, "shifts": [{"from": "the substrate's own line", "eV": {"r²SCAN": 0.18, "RPBE": 0.13, "PBEsol": 0.13}, "initial-state_part_in_r²SCAN_eV": 0.08, "final-state_part_in_r²SCAN_eV": 0.1}], "in_r²SCAN": {"bader_charge_without_and_with_the_hole_e": [0.12, 0.14], "correction_for_the_hole's_images_already_included_eV": 0.0}}], "agreement_of_the_functionals": {"shifts_whose_sign_they_agree_on": 7, "shifts_whose_sign_they_disagree_on": 0, "other_shifts_within_0.1_eV_of_zero_in_one_or_more": 1, "their_mean_span": "0.16 eV, or 46% of the shifts' mean size"}, "clean_face's_top_atoms'_binding_energies_in_r²SCAN_eV": ["Pt bonded to 9 Pt, 0.0 Å deep: 70.72", "Pt bonded to 12 Pt, 2.3 Å deep: 71.01"], "structure": {"about": "In Å, with z along the outward normal. The atoms with lines are numbered, and the rest of the species and the slab's nearest atoms follow.", "cell_ang": [[11.102, 0.0, 0.0], [-5.551, 9.615, 0.0], [0.0, 0.0, 23.0]], "atoms": ["Si1 0.00 0.00 0.00", "N2 1.39 -1.19 0.05", "C3 3.59 1.10 -0.06", "Si4 1.59 -2.53 1.24", "C5 0.27 1.43 1.19", "Pt6 3.09 0.94 -2.06", "Pt7 0.19 0.86 -2.13", "Pt8 1.63 -1.54 -2.09", "C -1.51 -0.86 0.70", "H -1.36 -1.03 1.78", "H -2.37 -0.20 0.58", "H -1.77 -1.82 0.24", "H 0.64 1.10 2.17", "H -0.72 1.87 1.35", "H 0.91 2.22 0.81", "H 4.05 0.17 0.28", "H 2.69 1.33 0.51", "H 4.31 1.91 0.09", "C 1.55 -1.69 2.92", "C 0.26 -3.82 1.12", "C 3.28 -3.27 1.01", "H 2.32 -0.92 3.00", "H 1.74 -2.43 3.70", "H 0.58 -1.23 3.14", "H -0.71 -3.48 1.47", "H 0.14 -4.18 0.09", "H 0.56 -4.68 1.72", "H 3.57 -3.84 1.90", "H 4.05 -2.52 0.82", "H 3.30 -3.97 0.15", "H 2.23 -0.62 0.17", "Pt 0.22 -3.95 -2.29", "Pt 3.02 -3.94 -2.29", "Pt -1.18 -1.55 -2.31", "Pt 4.41 3.31 -2.31", "Pt 5.82 0.89 -2.32", "Pt -2.56 0.90 -2.30", "Pt -1.15 3.28 -2.27", "Pt 1.61 3.28 -2.27", "Pt 4.42 -1.53 -2.29", "Pt 1.61 1.67 -4.47", "Pt 2.97 -0.69 -4.46", "Pt 1.62 -3.07 -4.51", "Pt 0.23 -0.70 -4.52", "Pt -1.13 1.69 -4.55", "Pt 4.36 1.68 -4.56", "Pt 7.16 -1.53 -2.30", "Pt -2.56 -3.93 -2.29", "Pt -5.32 -3.94 -2.28", "Pt -3.92 3.29 -2.28"]}, "run_times": ["the ground state of a slab in VASP, in PBEsol and then RPBE and then r²SCAN (92 atoms): 2,091 s on 16 vCPUs (Intel Xeon).", "a core hole of a slab in VASP, in PBEsol and then RPBE and then r²SCAN, 8 runs (92 atoms): 1,275 to 3,078 s each on 16 vCPUs (AMD EPYC, Intel Xeon)."]}